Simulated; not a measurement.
{"formula": "MgSb3", "space_group": "Pmm2", "property": "plasma frequency and Fermi velocity", "method": {"name": "r²SCAN+rVV10", "program": "The DFT code and BoltzTraP2 26.3.1", "known_error": "In our tests on 28 metals, its plasma frequencies missed the measured ones by 13% in the median and were mostly too high, most of all in the magnets Fe and FeSn, at 1.7 and 2.6 times the measured."}, "notes": ["BoltzTraP2 interpolated the bands from 768 irreducible k-points. The sums over the Fermi surface are at 300 K, without spin–orbit coupling. The plasma frequency is Drude's, unscreened. All electrons are taken to have one mean free path λ, which isn't calculated. Correlations that make electrons heavier are left out."], "structure": {"cell": {"a": 3.997, "b": 5.958, "c": 4.718}, "sites": [["Mg", "1a", 0, 0, 0], ["Sb", "1b", 0, 0.5, 0.0168], ["Sb", "1c", 0.5, 0, 0.49], ["Sb", "1d", 0.5, 0.5, 0.5926]], "relaxed_in": "r²SCAN+rVV10", "starting_structure": "a calculated one from the Alexandria database"}, "values": {"plasma_frequency_eV": 4.59, "rms_fermi_velocity_1e5_m_per_s": 8.61, "resistivity_times_mean_free_path_1e-16_ohm_m2": 22.9, "lowest_plasma_frequency_eV": 2.39, "highest_plasma_frequency_eV": 5.79, "resistivity_times_mean_free_path_along_best_axis_1e-16_ohm_m2": 17.0, "resistivity_times_mean_free_path_along_worst_axis_1e-16_ohm_m2": 57.7}, "ground_state": {"method": "r²SCAN+rVV10", "program": "dft", "energy_above_hull_meV_per_atom": 108, "magnetic_order": "none"}, "notes_on_the_results": {"notes": ["The plasma frequency is 5.79 eV along b, 4.88 along a and 2.39 along c, with a root mean square of 4.59. On their own k-mesh, these sums have 0.31 states per eV and atom at the Fermi level.", "The resistivity times λ is 17.0 × 10⁻¹⁶ Ω m² along b, 18.2 along a and 57.7 along c, with a harmonic mean of 22.9."]}, "run_times": {"this_property": ["r²SCAN+rVV10 single point with band energies (4 atoms, 400 k-points, bands at 125 k-points): 15 s on 4 vCPUs (Intel Xeon).", "r²SCAN+rVV10 single point with band energies, 4 runs (4 atoms, 400 k-points): from 8 s (bands at 300 k-points) to 20 s (bands at 768 k-points) on 16 vCPUs (Intel Xeon), summing to 50 s.", "BoltzTraP2, band interpolation and Boltzmann transport, 3 runs (4 atoms): from 10 s (5 bands, 125 irreducible k-points) to 11 s (5 bands, 300 irreducible k-points) on 4 vCPUs (AMD EPYC), summing to 31 s.", "Together these used 16 vCPU-minutes."]}}